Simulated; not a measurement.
{"formula": "HgZnSe2", "space_group": "R3m", "property": "spin–orbit splittings at the band edges", "method": {"name": "r²SCAN with spin–orbit coupling", "program": "dft", "known_error": "In our tests on 11 semiconductors with no atom heavier than tellurium, r²SCAN's split-off energies were typically 5% under the measured ones (in Carrier and Wei, arXiv:cond-mat/0403409), while its gaps are usually too narrow, and its spin splittings have had only one test against measurement (Sakano et al., arXiv:1205.3005)."}, "notes": ["The bands, and so the gap, were made self-consistent with spin–orbit coupling, with no atom moved.", "The remaining notes are on the crystal's structure and ground state.", "The ground state's two gaps alone don't show whether spin–orbit coupling has inverted the bands.", "With spin–orbit coupling a gap in r²SCAN+rVV10 is usually too narrow, unless the bands are inverted, so it needn't be nearer the real one than the gap without."], "caution": "Some of these results are doubtful; see the notes after them.", "structure": {"cell": {"a": 4.145, "c": 20.594}, "sites": [["Hg", "3a", 0, 0, 0], ["Zn", "3a", 0, 0, 0.4956], ["Se", "3a", 0, 0, 0.1275], ["Se", "3a", 0, 0, 0.6136]], "relaxed_in": "r²SCAN+rVV10", "starting_structure": "a calculated one from the Materials Project"}, "values": {"r²SCAN_gap_without_the_coupling_eV": 0.26, "r²SCAN_gap_with_the_coupling_eV": 0.16, "valence_top_at": "Γ", "conduction_bottom_at": "Γ", "valence_spin_splitting_meV": 4, "valence_spin_splitting_coefficient_α_eV_Å": 0.1, "conduction_spin_splitting_meV": 0, "conduction_spin_splitting_coefficient_α_eV_Å": 0.23}, "ground_state": {"method": "r²SCAN+rVV10", "program": "dft", "energy_above_hull_meV_per_atom": 43, "magnetic_order": "none"}, "notes_on_the_results": {"notes": ["In so narrow a gap the coupling may have inverted the bands, which this calculation doesn't check.", "r²SCAN's gap with the coupling, 0.16 eV, is well under HSE06's with spin–orbit coupling, 0.62, which can make the spin splittings many times too large.", "Without the coupling, the valence edge at Γ has three levels within 378 meV. With it, the second pair of levels there lies 145 meV lower than the first, and the third 543 meV lower. The closest fit to one threefold level has a split-off energy of 308 meV. That doesn't count as a value, since levels so far apart may be unrelated, and fit by chance.", "Without the coupling, the conduction edge isn't a threefold level that lies clear of the other bands, so it gets no split-off energy.", "Spins at the valence edge: the band's two branches lie 3.8 meV apart. The edge lies 0.019 Å⁻¹ from Γ, where time reversal makes them meet, and under 1 meV higher than the band there. Near Γ they part by 2αk, with a linear coefficient α of 0.10 eV Å along [0 0 1] and next to nothing across it. The two branches carry next to no spin.", "Spins at the conduction edge: the band's two branches lie within 1 meV of each other. Near Γ they part by 2αk, with a linear coefficient α of 0.23 eV Å across [0 0 1] and next to nothing along it. The spins circle round the point at right angles to k, in Rashba's pattern. Their component along any one axis makes up at most 50% of their squared length, with each direction of k weighted by its splitting squared. Rashba's pattern makes up 100% of the spins' squared length, with the same weights.", "The remaining notes are on the crystal's structure and ground state.", "Another structure of this formula, one from Alexandria in space group I-42d, lies 26 meV per atom below the crystal.", "In r²SCAN+rVV10, a gap as narrow as this crystal's is often half the real one, or less."]}, "run_times": {"this_property": ["r²SCAN single point, 2 runs (4 atoms): 6 s (108 k-points) and 9 s (392 k-points) on 4 vCPUs.", "r²SCAN single point with band energies, 4 runs (4 atoms, 256 k-points): from 8 s (bands at 15 k-points) to 18 s (bands at 150 k-points) on 4 vCPUs (AMD EPYC), summing to 43 s.", "r²SCAN+SOC single point with band energies (4 atoms, 196 k-points, with a search for the band edges over many further k-points): 12 s on 16 vCPUs (AMD EPYC).", "Together these used 7.1 vCPU-minutes."]}}